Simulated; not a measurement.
{"formula": "Na3ZrF7", "space_group": "Cm", "property": "electric field gradients and quadrupole couplings", "method": {"name": "r²SCAN", "program": "dft", "known_error": "In our tests on 74 crystals, 83 quadrupole couplings of various elements lay typically 10% from the measured ones, and within 25% four times in five, though small ones can be far off."}, "notes": ["The gradients are for atoms at rest. Vzz is the tensor's principal value of largest size. A coupling is the size of eQVzz/h, for the isotope's tabulated quadrupole moment Q (Stone, IAEA, INDC(NDS)-0833, 2021). A site's number counts its element's sites in the structure's order.", "The remaining notes are on the crystal's structure and ground state.", "The gap of a halide in r²SCAN is typically 25 to 35% too narrow, by our tests."], "caution": "Some of these results are doubtful; see the notes after them.", "values": {"sites": {"Na1": {"Vzz_1e21_V_per_m2": 1.26, "asymmetry": 0.75, "Vzz_axis": "at 88° to its shortest bond (to F)", "isotope": "23Na", "quadrupole_coupling_size_MHz": 3.17, "highest_NQR_line_MHz": 1.72}, "Na2": {"Vzz_1e21_V_per_m2": 0.96, "asymmetry": 0.36, "Vzz_axis": "at 66° to its shortest bond (to F)", "isotope": "23Na", "quadrupole_coupling_size_MHz": 2.4, "highest_NQR_line_MHz": 1.23}, "Zr": {"Vzz_1e21_V_per_m2": 3.2, "asymmetry": 0.13, "isotope": "91Zr", "quadrupole_coupling_size_MHz": 13.6, "highest_NQR_line_MHz": 4.07}, "F1": {"Vzz_1e21_V_per_m2": 4.85, "asymmetry": 0.31}, "F2": {"Vzz_1e21_V_per_m2": 3.87, "asymmetry": 0.43}, "F3": {"Vzz_1e21_V_per_m2": 3.87, "asymmetry": 0.89}, "F4": {"Vzz_1e21_V_per_m2": 4.02, "asymmetry": 0.92}, "F5": {"Vzz_1e21_V_per_m2": 4.22, "asymmetry": 0.7}}}, "structure": {"cell": {"a": 7.588, "b": 7.715, "c": 6.219, "beta": 124.17}, "sites": [["Na", "2a", 0, 0, 0], ["Na", "4b", 0.023, 0.2696, 0.5594], ["Zr", "2a", 0.4685, 0, 0.0207], ["F", "2a", 0.1378, 0, 0.7585], ["F", "2a", 0.3602, 0, 0.2634], ["F", "2a", 0.6623, 0, 0.8849], ["F", "4b", 0.1718, 0.324, 0.2991], ["F", "4b", 0.3905, 0.2318, 0.8189]], "relaxed_in": "r²SCAN", "starting_structure": "a calculated one from the Materials Project"}, "ground_state": {"method": "r²SCAN", "program": "dft", "energy_above_hull_meV_per_atom": 15, "magnetic_order": "none"}, "notes_on_the_results": {"notes": ["Where the asymmetry is near 1, Vzz's sign and axis say little."]}, "run_times": {"this_property": ["r²SCAN single point with electric field gradients (11 atoms, 294 k-points): 23 s on 4 vCPUs (Intel Xeon)."]}}